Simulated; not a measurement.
{"formula": "C16H10F6N2O2Pd", "space_group": "P-1", "property": "Bader charges", "method": {"name": "r²SCAN+rVV10, with Bader's analysis of the density", "program": "our DFT code", "known_error": "In our tests on over 100 crystals, our DFT code's and VASP's mean charges of an element differed by 0.01 e in the median, and by about 0.3 e at most, in perchlorates, where our DFT code's match a calculation with all the electrons."}, "notes": ["Sites are numbered by element in the order of the structure's list, and are given only where an element's atoms differ by 0.05 e or more.", "A Bader charge is not an oxidation state: in a salt it's usually smaller, and in an alloy it also counts how the atoms share the space.", "Our own script averages the atoms' charges, and gives any maximum of the density on a bond between two like atoms of a non-metal or metalloid to those atoms.", "The remaining notes are on the crystal's structure and ground state.", "In a crystal of molecules, the gap in r²SCAN+rVV10 was typically 35 to 45% narrower than by G₀W₀ in our tests."], "structure": {"cell": {"a": 4.888, "b": 9.667, "c": 16.136, "alpha": 99.66, "beta": 91.3, "gamma": 93.32}, "sites": [["N", "2i", 0.176, 0.902, 0.4233], ["N", "2i", 0.3102, 0.0683, 0.9286], ["H", "2i", 0.0705, 0.8436, 0.6731], ["H", "2i", 0.1293, 0.4233, 0.6223], ["H", "2i", 0.0971, 0.7806, 0.1921], ["H", "2i", 0.2469, 0.7149, 0.4627], ["H", "2i", 0.2548, 0.2728, 0.9827], ["H", "2i", 0.3266, 0.0461, 0.7115], ["H", "2i", 0.2153, 0.038, 0.2117], ["H", "2i", 0.4318, 0.3013, 0.7123], ["H", "2i", 0.3777, 0.6208, 0.0925], ["H", "2i", 0.5219, 0.772, 0.8106], ["Pd", "1a", 0, 0, 0], ["Pd", "1f", 0.5, 0, 0.5], ["C", "2i", 0.0191, 0.9698, 0.374], ["C", "2i", 0.0951, 0.3131, 0.6252], ["C", "2i", 0.0713, 0.1143, 0.3671], ["C", "2i", 0.1521, 0.5989, 0.8627], ["C", "2i", 0.1168, 0.7638, 0.4226], ["C", "2i", 0.1867, 0.758, 0.8877], ["C", "2i", 0.2033, 0.1041, 0.6743], ["C", "2i", 0.261, 0.245, 0.6747], ["C", "2i", 0.2821, 0.2016, 0.4048], ["C", "2i", 0.2642, 0.8223, 0.1587], ["C", "2i", 0.3116, 0.3509, 0.3867], ["C", "2i", 0.3907, 0.8311, 0.8546], ["C", "2i", 0.3756, 0.2076, 0.9385], ["C", "2i", 0.3283, 0.9648, 0.1694], ["C", "2i", 0.453, 0.9797, 0.8731], ["C", "2i", 0.4178, 0.7336, 0.1037], ["O", "2i", -0.0088, 0.1978, 0.058], ["O", "2i", 0.4724, 0.1792, 0.4564], ["F", "2i", 0.1099, 0.4435, 0.1604], ["F", "2i", 0.1542, 0.371, 0.3211], ["F", "2i", 0.2148, 0.5355, 0.9288], ["F", "2i", 0.3096, 0.5474, 0.7995], ["F", "2i", 0.2454, 0.4451, 0.4535], ["F", "2i", 0.4269, 0.6158, 0.6306]], "relaxed_in": "r²SCAN+rVV10", "starting_structure": "a measured one from the Crystallography Open Database"}, "values": {"mean_charges_e": {"N": -1.26, "H": 0.1, "Pd": 0.91, "C": 0.44, "O": -1.14, "F": -0.68}, "charges_of_unlike_sites_e": {"H1": 0.07, "H2": 0.11, "H3": 0.08, "H4": 0.15, "H5": 0.15, "H6": 0.07, "H7": 0.07, "H8": 0.08, "H9": 0.1, "H10": 0.08, "C1": 0.49, "C2": 0.0, "C3": 0.01, "C4": 1.85, "C5": 0.47, "C6": 0.73, "C7": -0.03, "C8": -0.03, "C9": 0.73, "C10": -0.03, "C11": 1.85, "C12": 0.01, "C13": 0.48, "C14": -0.03, "C15": 0.49, "C16": 0.0}, "mean_basin_volumes_Å3": {"N": 12.1, "H": 6.2, "Pd": 16.9, "C": 9.2, "O": 13.6, "F": 15.4}}, "ground_state": {"method": "r²SCAN+rVV10", "program": "our DFT code", "energy_above_hull_meV_per_atom": 297, "magnetic_order": "none"}, "notes_on_the_results": {"notes": ["The remaining notes are on the crystal's structure and ground state.", "Its volume ends 9% smaller than in the measured structure from which it began. The calculation leaves out thermal and zero-point expansion."]}, "run_times": {"this_property": ["Our DFT code, r²SCAN+rVV10 single point with Bader charges (74 atoms, 56 k-points): 2.0 min on 16 vCPUs (Intel Xeon)."]}}